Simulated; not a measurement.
{"fragment": "iPr-amd", "formula": "C8H17N2", "abbreviations": {"iPr-amd": "N,N'-diisopropylacetamidinate, C8H17N2"}, "face": "NiSi(010)", "about": "Part of a network of reactions for the thermal atomic layer deposition of NiSi on itself. The slab was cut from the crystal at rev-vdW-DF2's lattice (a = 5.156, b = 3.364, c = 5.600 Å), and is 6.7 Å thick, with its lowest 40% of atoms held and Ni and Si outermost. In rev-vdW-DF2 its surface energy is 16% above that of the lowest face that was tried, (111), at chemical potentials midway between those of the film's equilibria with its two neighbouring solids. In rev-vdW-DF2's tests of this slab with Cl, CO and an adatom, a finer k-mesh than the energies' moved an energy of adsorption by up to 0.01 eV (0.9%), a wider cell (where the site was the same) by 0.05 eV (3.9%), and more held layers by 0.03 eV (2.3%), where the percentages are of those energies' mean size. Large adsorbates in the wide cell also shift the top atoms sideways, by up to 0.5 Å, which those tests don't cover. ", "method": "Plane-wave PAW DFT. rev-vdW-DF2 made the structures and vibrations, from starts that learned potentials proposed, and r²SCAN+rVV10, optB88-vdW and RPBE are single points on those structures. optB88-vdW is close kin to rev-vdW-DF2, so their agreement shows little, and RPBE has no dispersion, so it binds large fragments too weakly. A star marks what is adsorbed. Each fragment is alone in its cell on a clean face, where a film that grows is crowded and rough. Energies are electronic, with no zero-point energy unless they say so. The slab is Ni60Si60, with its lowest 48 atoms held, in a cell of 1.73 nm² by 25 Å, with a dipole correction. Its k-mesh is 2×2 shifted for structures and 3×3 shifted for energies, which are extrapolated from a Gaussian smearing of 0.2 eV. Each energy had a search for lower electronic states. rev-vdW-DF2's also tested for a magnet, and the other methods have spin only where it found one. Free molecules and solids were relaxed in rev-vdW-DF2 too, in cells and meshes of their own, and each method has one cutoff for them and the slab. Atoms count as bonded within 1.22 times the sum of their covalent radii plus 0.1 Å, and hollows of different stacking aren't told apart. Wavenumbers are with the slab held still, so by the reduced mass the stretch of a bond to one of its atoms is too low, by up to about half where that atom is much the lighter.", "search": "The learned potential PET-MAD relaxed 112 starts, which were made by docking it at random sites. It then tried 96 changes to the lowest. Another learned potential relaxed 144 more starts. DFT relaxed 4 of the proposed structures.", "known_errors": ["Against 9 binding energies of H, O and small molecules on Ru, Rh and Ir, derived from measurements, the mean absolute error was 0.33 eV (29% of the mean size) in rev-vdW-DF2, 0.49 (43%) in r²SCAN+rVV10, 0.33 (29%) in optB88-vdW and 0.29 (25%) in RPBE. In rev-vdW-DF2, all of them were too strong. RPBE's error is mostly that of NH₃ and two alkanes, which it binds too weakly or not at all. In rev-vdW-DF2, 7 differences between them of over 0.2 eV (0.61 on average) were 25% off, and 100% had the right sign. So rev-vdW-DF2 missed our pass mark (0.2 eV and 25%, with differences under 50% off and 85% right in sign). Trends between faces are barely tested. No measured case had a halogen, a precursor or a large ligand, or was on Mo or a compound.", "A random 75 early fragments were searched again, about three times as hard and from another seed. In rev-vdW-DF2 that found a state over 0.1 eV lower (3% of a mean formation energy) in 6 of them, by at most 0.8 eV. The larger ones among them had had about 50 to 65 starts on PET-MAD, where later ones have 112."], "first_starts_that_became_something_else_on_PET-MAD": {"CH3CH(CH3)NC(CH3)NC(CH3)CH3* + H*": 1}, "formation_energy_eV": {"reaction": "8 CH4(g) + 2 NH3(g) → iPr-amd* + 10.5 H2(g)", "rev-vdW-DF2": 4.45, "r²SCAN+rVV10": 5.04, "optB88-vdW": 4.27, "RPBE": 7.77, "range": "3.50 eV, 65% of their mean size (0.77 eV without RPBE)", "signs": "agree"}, "in_rev-vdW-DF2": {"bonded": "N to 1 Si (×2)", "bonds_to_the_slab_Å": {"N6–Si(s)": [1.86], "N17–Si(s)": [1.86]}, "own_bonds_Å": {"C1–C5": 1.5, "C5–N6": 1.35, "N6–C7": 1.51, "C7–C9": 1.53, "C7–C13": 1.53, "C5–N17": 1.35, "N17–C18": 1.51, "C18–C20": 1.53, "C18–C24": 1.53}, "bader_charge_e": -0.91, "bader_charges_e": {"C1": 0.02, "C5": 1.01, "N6": -1.38, "C7": 0.29, "C9": 0.02, "C13": 0.02, "N17": -1.37, "C18": 0.29, "C20": 0.02, "C24": 0.02}, "work_function_eV": {"clean": 5.02, "with_it": 3.93}, "largest_move_of_a_slab_atom_Å": 0.18, "poses_and_their_eV_above_it_on_the_structures_mesh": [["N to 1 Si (×2)", 0.0], ["N to 1 Si (×2)", 0.16]], "structure_Å": "C1 0.00 0.00 3.97; H2 1.01 -0.32 4.26; H3 -0.18 0.99 4.38; H4 -0.71 -0.69 4.42; C5 -0.12 0.00 2.47; N6 -0.50 -1.14 1.85; C7 -0.86 -2.39 2.61; H8 -1.04 -3.11 1.78; C9 0.28 -3.01 3.41; H10 1.22 -2.97 2.84; H11 0.05 -4.08 3.58; H12 0.44 -2.55 4.39; C13 -2.20 -2.32 3.34; H14 -2.57 -3.35 3.50; H15 -2.15 -1.84 4.33; H16 -2.95 -1.79 2.74; N17 0.19 1.12 1.79; C18 0.78 2.34 2.47; H19 1.12 2.93 1.60; C20 -0.26 3.22 3.17; H21 -1.13 3.38 2.51; H22 -0.62 2.81 4.12; H23 0.19 4.20 3.37; C24 2.04 2.09 3.31; H25 1.82 1.84 4.36; H26 2.65 1.29 2.87; H27 2.64 3.01 3.30; Si(s) -0.33 -1.61 0.06; Si(s) -0.29 1.57 0.06"}, "run_times": ["a search for a fragment's poses with the learned potential PET-MAD (147 atoms): 1,797 s on 16 vCPUs (Intel Xeon).", "relaxations with a learned potential, and not DFT (147 atoms): 27 s on one shared H100.", "rev-vdW-DF2 relaxation of a slab, 5 runs (120 to 147 atoms): 128 to 648 s each on 16 vCPUs (AMD EPYC, Intel Xeon).", "rev-vdW-DF2 single point on a slab, with a search for lower electronic states, 3 runs (120 to 147 atoms): 95 to 825 s each on 16 vCPUs (Intel Xeon).", "r²SCAN+rVV10 single point on a slab, with a search for lower electronic states, 2 runs (120 to 147 atoms): 472 to 707 s each on 16 vCPUs (Intel Xeon).", "optB88-vdW single point on a slab, with a search for lower electronic states, 2 runs (120 to 147 atoms): 124 to 328 s each on 16 vCPUs (AMD EPYC, Intel Xeon).", "RPBE single point on a slab, with a search for lower electronic states, 2 runs (120 to 147 atoms): 116 to 119 s each on 16 vCPUs (AMD EPYC, Intel Xeon).", "rev-vdW-DF2 force constants of an adsorbate by finite differences in the DFT code, 5 runs (147 atoms): 1,031 to 2,111 s each on 16 vCPUs (AMD EPYC, Intel Xeon)."]}